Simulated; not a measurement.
{"step": "Cu(P(CH3)3)(Cp)* → Cu(cyclo[CCHCHCHCH])(P(CH3)3)* + H*", "abbreviations": {"Cp": "cyclopentadienyl, C5H5"}, "face": "θ-CuAl₂(101)", "about": "Part of a network of reactions for the thermal atomic layer deposition of CuAl2 on itself. The slab was cut from the crystal at rev-vdW-DF2's lattice (a = 6.044, c = 4.870 Å), and is 6.3 Å thick, with its lowest 42% of atoms held and Al and Cu outermost. In rev-vdW-DF2 its surface energy is 20% above that of the lowest face that was tried, (001), at chemical potentials midway between those of the film's equilibria with its two neighbouring solids. In rev-vdW-DF2's tests of this slab with Cl, CO and an adatom, a finer k-mesh than the energies' moved an energy of adsorption by up to 0.03 eV (2.5%), a wider cell (where the site was the same) by 0.01 eV (1.1%), and more held layers by 0.11 eV (10.4%), where the percentages are of those energies' mean size. By rev-vdW-DF2's static energies this ending would take up more Al even at the film's Al-poor limit, so a lone fragment here binds to a face that would probably be partly covered. The film is taken to be this form of the crystal, though it may grow in another, or be amorphous.", "method": "Plane-wave PAW DFT in our DFT code. rev-vdW-DF2 made the structures and vibrations, from starts that learned potentials proposed, and r²SCAN+rVV10, optB88-vdW and RPBE are single points on those structures. optB88-vdW is close kin to rev-vdW-DF2, so their agreement shows little, and RPBE has no dispersion, so it binds large fragments too weakly. A star marks what is adsorbed. Each fragment is alone in its cell on a clean face, where a film that grows is crowded and rough. Energies are electronic, with no zero-point energy unless they say so. The slab is Al64Cu32, with its lowest 40 atoms held, in a cell of 1.88 nm² by 25 Å, with a dipole correction. Its k-mesh is 2×2 shifted for structures and 2×2 shifted for energies, which are extrapolated from a Gaussian smearing of 0.2 eV. Each energy had a search for lower electronic states. rev-vdW-DF2's also tested for a magnet, and the other methods have spin only where it found one. Wavenumbers are with the slab held still, so by the reduced mass the stretch of a bond to one of its atoms is too low, by up to about half where that atom is much the lighter. Reactants and products are each at their lowest found, and apart, from runs that aren't among those timed here. For a metal complex that any cycle doses, a whole silane, H2, O2, O3 and N2O, that is only among the forms in which it lands from the gas. Free molecules and solids were relaxed in rev-vdW-DF2 too, in cells and meshes of their own, and each method has one cutoff for them and the slab. Atoms count as bonded within 1.22 times the sum of their covalent radii plus 0.1 Å, and hollows of different stacking aren't told apart.", "search": "The learned potential PET-MAD began 18 scans and 40 guesses with the bonds half made, and refined the lowest, which it also tried at 24 other places. Another learned potential climbed from 32 copies of the lowest tops. A second search began from a low pose of Cu(P(CH3)3)(Cp)* that DFT had relaxed, and DFT also tried pulling that apart. DFT tried 5 of the lowest paths, and a lower one may exist. Moves between sites and conformers are taken to be faster than the step. One calculator jumped between all these structures, which is the likely cause of any warning on its trajectory's energy.", "known_errors": ["Against 15 barriers of small molecules on Ru, Rh, Ir and NiAl, derived from measurements (three are those of functionals that match molecular beams, one of them RPBE), the mean absolute error was 0.41 eV (46% of the mean size) in rev-vdW-DF2, 0.50 (55%) in r²SCAN+rVV10, 0.35 (39%) in optB88-vdW and 0.16 (18%) in RPBE. On average rev-vdW-DF2 put the 7 from the gas 0.56 eV (77%) too low, the 5 splittings on the surface 0.29 eV (31%) too low and the 3 recombinations 0.28 eV (22%) too high. In rev-vdW-DF2, 29 differences between them of over 0.2 eV (0.87 on average) were 58% off, and 86% had the right sign. So rev-vdW-DF2 missed our pass mark (0.2 eV and 25%, with differences under 50% off and 85% right in sign). RPBE met it. Trends between faces are barely tested. No measured case had a halogen, a precursor or a large ligand, or was on Mo or a silicide.", "In all 26 whole reactions that were checked against tabulated enthalpies (of metal halides, carbonyls and RuO₄), all four methods put the way from the gaseous precursor to the film too far uphill, by a mean 1.6 to 1.9 eV a molecule (47% to 57% of the mean size). Their spread doesn't show this error, and how it's shared among the steps is unknown.", "A random 162 steps were searched again on PET-MAD alone, about three times as hard and from another seed. In rev-vdW-DF2 its top was over 0.1 eV lower (about 14% of a typical barrier) in 24, and that much higher in 11. Only 10 of the lower ones were converged saddles that lead to the products, and those were at most 0.5 eV lower.", "As a test of the program alone, VASP made r²SCAN+rVV10 single points on the same structures for 1099 steps of smaller fragments without spin. Its barriers differed from our DFT code's by a mean 0.004 eV (0.6% of their mean size), and by at most 0.03."], "outcome": "The top is a saddle that was converged on DFT's forces, with a negative curvature along its mode. DFT relaxations from its two sides gave the structures before and after it. Those could stop at 0.05 eV/Å, so either may be a shelf and no true minimum.", "top_above_the_reactants_eV": {"rev-vdW-DF2": 1.16, "r²SCAN+rVV10": 1.08, "optB88-vdW": 1.25, "RPBE": 1.18, "range": "0.17 eV, 15% of their mean size (0.17 eV without RPBE)"}, "top_above_the_free_molecule_eV": {"rev-vdW-DF2": -0.56, "r²SCAN+rVV10": -0.84, "optB88-vdW": -0.62, "RPBE": 0.86, "range": "1.70 eV, 236% of their mean size (0.28 eV without RPBE)", "signs": "differ, but only by RPBE's"}, "reaction_energy_eV": {"rev-vdW-DF2": -0.12, "r²SCAN+rVV10": -0.27, "optB88-vdW": -0.07, "RPBE": -0.18, "range": "0.20 eV, 125% of their mean size (0.20 eV without RPBE)", "signs": "agree"}, "rates": {"about": "By transition-state theory, at kT/h over the highest in free energy of the top and the two sides, with no tunnelling, diffusion or count of equivalent paths. Where two fragments meet, a constant is per site, and is to be multiplied by both coverages. The adsorbate's atoms vibrate harmonically on a rigid slab, with imaginary modes and those under 50 cm⁻¹ raised to that, which understates the entropy of what is loosely bound.", "°C": [200, 300, 400], "forward": {"rev-vdW-DF2_zero_point_change_to_the_top_eV": -0.16, "rev-vdW-DF2_prefactor_over_the_top_at_300_°C_per_s": "5.0e+12", "log10_rate_constant_per_s": {"rev-vdW-DF2": [2.0, 3.9, 5.2], "r²SCAN+rVV10": [2.8, 4.6, 5.9], "optB88-vdW": [1.0, 3.1, 4.6], "RPBE": [1.8, 3.8, 5.2], "range": [1.8, 1.5, 1.3], "range_without_RPBE": [1.8, 1.5, 1.3]}}, "backward": {"rev-vdW-DF2_zero_point_change_to_the_top_eV": -0.04, "rev-vdW-DF2_prefactor_over_the_top_at_300_°C_per_s": "4.7e+12", "log10_rate_constant_per_s": {"rev-vdW-DF2": [-0.6, 1.7, 3.4], "r²SCAN+rVV10": [-1.4, 1.1, 2.9], "optB88-vdW": [-1.1, 1.4, 3.1], "RPBE": [-1.4, 1.1, 2.8], "range": [0.8, 0.6, 0.6], "range_without_RPBE": [0.8, 0.6, 0.5]}}, "from_the_gas": {"about": "Of an ideal gas that is trapped at every collision, and then either leaves or takes this step, on 15 sites a nm².", "collisions_per_site_and_s_at_10_Pa": [5600.0, 5100.0, 4700.0], "log10_chance_per_collision": {"rev-vdW-DF2": [0.0, -0.1, -0.3], "r²SCAN+rVV10": [0.0, 0.0, 0.0], "optB88-vdW": [0.0, 0.0, -0.1], "RPBE": [-13.2, -11.7, -10.6], "range": [13.2, 11.7, 10.6], "range_without_RPBE": [0.0, 0.1, 0.3]}}}, "in_rev-vdW-DF2": {"apart": {"Cu(P(CH3)3)(Cp)*": "Cu to 2 Al and 1 Cu; C to 1 Al", "Cu(cyclo[CCHCHCHCH])(P(CH3)3)*": "Cu to 2 Al and 1 Cu; C to 1 Al and 1 Cu; C to 1 Al", "H*": "H to 1 Al and 1 Cu"}, "along_the_path": {"before": {"eV_against_the_top_on_the_structures_mesh": -0.96, "parting_C15–H16_Å": 1.1, "bonded": "Cu to 2 Al and 1 Cu; C to 1 Al"}, "top": {"eV_against_the_top_on_the_structures_mesh": 0.0, "parting_C15–H16_Å": 1.75, "bonded": "Cu to 2 Al and 1 Cu; C to 1 Al and 1 Cu; H to 1 Cu"}, "after": {"eV_against_the_top_on_the_structures_mesh": -0.57, "parting_C15–H16_Å": 2.85, "bonded": "Cu to 2 Al and 1 Cu; C to 1 Al and 1 Cu; H to 1 Al and 1 Cu"}}, "at_the_top": {"bonds_to_the_slab_Å": {"Cu1–Cu(s)": [2.48], "Cu1–Al(s)": [2.56, 2.56], "C15–Cu(s)": [2.05], "C15–Al(s)": [2.06], "H16–Cu(s)": [1.55]}, "own_bonds_Å": {"Cu1–P6": 2.27, "C2–P6": 1.84, "P6–C7": 1.84, "P6–C11": 1.83, "Cu1–C17": 2.27, "C15–C17": 1.47, "C17–C19": 1.41, "C19–C21": 1.42, "C15–C23": 1.44, "C21–C23": 1.4}, "bader_charge_e": -1.02, "bader_charges_e": {"Cu1": -0.1, "C2": -0.52, "P6": 1.54, "C7": -0.52, "C11": -0.55, "C15": -0.68, "C17": -0.15, "C19": -0.08, "C21": -0.05, "C23": -0.09}, "work_function_eV": {"clean": 4.58, "with_it": 3.83}, "d_band_centre_of_the_bonded_atoms_when_clean_eV": -3.3, "largest_move_of_a_slab_atom_Å": 0.23, "wavenumbers_cm-1": "1030i 34 41 55 59 77 84 99 113 141 153 171 183 188 197 199 205 211 247 263 303 326 473 581 618 645 708 713 723 738 770 815 820 821 823 833 870 929 932 935 987 1034 1048 1108 1155 1265 1267 1271 1289 1320 1391 1395 1398 1407 1410 1413 1423 1424 1627 2921 2940 2949 3001 3009 3020 3023 3031 3051 3074 3084 3111 3126", "structure_Å": "Cu1 0.00 0.00 1.61; C2 0.43 1.69 4.53; H3 1.27 2.22 4.07; H4 0.00 2.32 5.33; H5 0.80 0.75 4.97; P6 -0.83 1.35 3.24; C7 -2.24 0.63 4.17; H8 -1.98 -0.37 4.54; H9 -2.52 1.27 5.02; H10 -3.10 0.53 3.49; C11 -1.43 3.04 2.91; H12 -2.27 3.03 2.20; H13 -0.62 3.64 2.46; H14 -1.76 3.52 3.84; C15 1.58 -2.54 1.42; H16 1.73 -4.27 1.15; C17 0.39 -2.16 2.19; H18 -0.62 -2.52 1.98; C19 0.84 -1.61 3.42; H20 0.19 -1.34 4.26; C21 2.25 -1.57 3.42; H22 2.88 -1.16 4.21; C23 2.71 -2.14 2.23; H24 3.75 -2.25 1.93; Al(s) -1.11 -0.19 -0.68; Cu(s) 1.01 1.27 -0.27; Al(s) 1.63 -1.09 -0.04; Cu(s) 1.49 -3.69 -0.28"}}, "notes": ["Whatever has over nine atoms other than H is in a wider cell than the rest. Each energy is taken against its own cell's clean slab."], "run_times": ["a search for a fragment's poses with the learned potential PET-MAD (120 atoms): 1,243 s on 16 vCPUs (Intel Xeon).", "a search for a step's saddles with the learned potential PET-MAD, 2 runs (120 atoms): 1,626 to 2,553 s each on 16 vCPUs (AMD EPYC).", "rev-vdW-DF2 search for a saddle and its ends in our DFT code, with the learned potential PET-MAD choosing the steps, 4 runs (120 atoms): 1,831 to 7,975 s each on 16 vCPUs (AMD EPYC, Intel Xeon).", "rev-vdW-DF2 relaxation of a slab in our DFT code (96 atoms): 142 s on 16 vCPUs (Intel Xeon).", "rev-vdW-DF2 single point on a slab in our DFT code, with a search for lower electronic states, 3 runs (96 to 120 atoms): 40 to 200 s each on 16 vCPUs (AMD EPYC, Intel Xeon).", "r²SCAN+rVV10 single point on a slab in our DFT code, with a search for lower electronic states, 2 runs (96 to 120 atoms): 136 to 188 s each on 16 vCPUs (Intel Xeon).", "optB88-vdW single point on a slab in our DFT code, with a search for lower electronic states, 2 runs (96 to 120 atoms): 31 to 42 s each on 16 vCPUs (AMD EPYC).", "RPBE single point on a slab in our DFT code, with a search for lower electronic states, 2 runs (96 to 120 atoms): 27 to 31 s each on 16 vCPUs (AMD EPYC).", "searches for saddles and their ends with a learned potential, and not DFT (120 atoms): 46 s on one shared H100.", "rev-vdW-DF2 force constants of an adsorbate by finite differences in our DFT code, 4 runs (120 atoms): 731 to 1,352 s each on 16 vCPUs (AMD EPYC, Intel Xeon)."]}